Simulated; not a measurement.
{"formula": "Cr2B", "space_group": "C2/m", "property": "electric field gradients and quadrupole couplings", "method": {"name": "r²SCAN", "program": "dft", "known_error": "In our tests on 74 crystals, 83 quadrupole couplings of various elements lay typically 10% from the measured ones, and within 25% four times in five, though small ones can be far off."}, "notes": ["The gradients are for atoms at rest. Vzz is the tensor's principal value of largest size. A coupling is the size of eQVzz/h, for the isotope's tabulated quadrupole moment Q (Stone, IAEA, INDC(NDS)-0833, 2021). A site's number counts its element's sites in the structure's order.", "The remaining notes are on the crystal's structure and ground state.", "r²SCAN puts the magnetic metals Cr, Fe and Co too low in energy beside many of their compounds, so one that has been made can seem unstable, most of all where that element is among its competing phases."], "caution": "Some of these results are doubtful; see the notes after them.", "structure": {"cell": {"a": 7.956, "b": 2.882, "c": 5.905, "beta": 124.25}, "sites": [["Cr", "4i", 0.0883, 0, 0.3615], ["Cr", "4i", 0.332, 0, 0.9287], ["B", "4i", 0.3755, 0, 0.3458]], "relaxed_in": "r²SCAN", "starting_structure": "a calculated one from the Alexandria database"}, "values": {"sites": {"Cr1": {"Vzz_1e21_V_per_m2": 0.62, "asymmetry": 0.06, "isotope": "53Cr", "quadrupole_coupling_size_MHz": 2.26, "highest_NQR_line_MHz": 1.13}, "Cr2": {"Vzz_1e21_V_per_m2": -2.76, "asymmetry": 0.37, "isotope": "53Cr", "quadrupole_coupling_size_MHz": 10.0, "highest_NQR_line_MHz": 5.12}, "B": {"Vzz_1e21_V_per_m2": 0.08, "asymmetry": 0.7, "Vzz_axis": "at 47° to its shortest bond (to B)", "isotope": "11B", "quadrupole_coupling_size_MHz": 0.076, "highest_NQR_line_MHz": 0.041}}}, "ground_state": {"method": "r²SCAN", "program": "dft", "energy_above_hull_meV_per_atom": 115, "magnetic_order": "none"}, "notes_on_the_results": {"notes": ["By Löwdin's projections, B's p orbital along the axis of Vzz holds 0.92 electrons, and the two across it 0.91 each on average. These counts move charge from anions to cations, so they compare only between sites with like neighbours, and to about 0.03 electron. In our tests an imbalance of under 0.2 electron followed the gradient poorly.", "At Cr1 and Cr2, a coarser mesh of k-points may change the gradient by up to a quarter, or by 0.04 × 10²¹ V/m² where it is small.", "The remaining notes are on the crystal's structure and ground state.", "Another structure of this formula, one from the Materials Project in space group Fddd, lies 56 meV per atom below the crystal."]}, "run_times": {"this_property": ["r²SCAN single point with electric field gradients, 2 runs (6 atoms): 9 s (3,456 k-points) and 21 s (7,056 k-points) on 16 vCPUs (AMD EPYC).", "r²SCAN single point (6 atoms, 1,600 k-points): 20 s on 4 vCPUs (AMD EPYC).", "Together these used 9.3 vCPU-minutes."]}}